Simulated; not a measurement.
{"formula": "SiSe2", "space_group": "Ibam", "property": "relaxed structure and ground state", "method": {"name": "AM05", "program": "VASP 6.6.1", "in_general": "The crystal is relaxed with density functional theory in VASP, a plane-wave PAW code, using AM05, a GGA functional, with spin. DFT starts from a learned potential's guess (PET-MAD or PET-OMat) where that lies near the starting structure, and from the starting structure too where the guess goes far. A few collinear magnetic orders are tried wherever a moment survives, and the relaxation keeps the starting symmetry unless such an order lowers it. All this is at 0 K, for perfectly ordered crystals, without zero-point energy, spin–orbit coupling, a Hubbard U or long-range dispersion forces. VASP gives the energies, forces and stresses, and our own optimiser moves the atoms and the cell, with the stress corrected for the finite cutoff."}, "caution": "Some of these results are doubtful; see the notes after them.", "structure": {"cell": {"a": 11.293, "b": 20.191, "c": 5.878}, "sites": [["Si", "4a", 0, 0, 0.25], ["Se", "8j", 0.1097, 0.0613, 0]], "relaxed_in": "AM05", "starting_structure": "a measured one from the Crystallography Open Database", "before_relaxation": {"space_group": "Ibam", "cell": {"a": 5.998, "b": 9.669, "c": 5.851}, "sites": [["Si", "4a", 0, 0, 0.25], ["Se", "8j", 0.2116, 0.1234, 0]]}}, "values": {"volume_Å3_per_atom": 111.69, "density_g_per_cm3": 0.92, "formation_energy_eV_per_atom": -0.483, "band_gap_eV": 2.58, "least_direct_gap_eV": 2.94, "magnetic_order": "none"}, "measured": ["The calculation began from the structure of COD 2107125 (Peters and Krebs, Acta Crystallographica B 38, 1270, 1982)."], "notes_on_the_results": {"notes": ["Relaxed SiSe₂: space group Ibam, 6 atoms in the primitive cell, 111.69 Å³ per atom, 0.92 g/cm³", "Neighbours: Si has 4 Se at 2.29 Å [SiSe₄ tetrahedron, angles 100 to 114°]. Se has 2 Si at 2.29 Å (80° apart). The shortest Si–Si distance is 2.94 Å.", "The strongest bonds, judged by their lengths, form chains.", "DFT ends in this structure from a learned potential's guess, which lay near the starting structure.", "Formation energy: −0.483 eV per atom, from Si (space group Fd-3m) and trigonal Se (space group P3_121).", "Magnetism: no moments survive from a start with parallel spins.", "Band gap (AM05): 2.58 eV, indirect, from the zone-boundary point k = (0, 1, 0) to a point near k = (0, 1, 0.4). The least direct gap is 2.94 eV, at a point near k = (0, 0.83, 0.17). Here k is in the reciprocal axes of the conventional cell."], "on_the_method": {"caveats": ["Its layers, chains or molecules are all but unbound in this functional, so its volume probably depends on where the relaxation stopped."]}}, "run_times": {"this_calculation": ["VASP, AM05 single point (6 atoms, 3×3×3 k-mesh, spin-polarised, light settings): 15 s on 16 vCPUs (Intel Xeon).", "The learned potential PET-OMat, finite-difference Hessian to precondition DFT's relaxation, 5 runs (6 atoms): 8 to 9 s each on 4 vCPUs, summing to 43 s.", "VASP, AM05 relaxation, 5 runs (6 atoms): from 86 s (9 k-points, 6 steps) to 3.5 min (45 k-points, 6 steps) on 16 vCPUs, summing to 14 min.", "VASP, AM05 single point with band energies (6 atoms, 16 k-points, bands at 68 k-points): 3.8 min on 16 vCPUs (Intel Xeon).", "Together these used 4.8 vCPU-hours."]}}